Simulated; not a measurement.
{"material": "amorphous Zn₆₄Sn₂₆Ga₁₀ oxide", "family": "amorphous oxide semiconductors", "design": {"base": "Zn", "second": "Sn", "second_percent": 26, "third": "Ga", "third_percent": 10, "fourth": null, "fourth_percent": 0}, "nominal_atomic_percent": {"Ga": 4.33, "O": 56.71, "Sn": 11.26, "Zn": 27.71}, "method": "One cell of this glass, which learned potentials quenched from the melt and DFT then relaxed. One cell's values scatter about the glass's. Springs kept the hot anions from pairing. So fast a quench leaves more disorder than a real glass has, and the composition may really crystallise or unmix. VASP then calculated the cells in r²SCAN+rVV10 at one k-point, without spin. A cell counts as relaxed if no force is over 0.15 eV/Å. A learned potential proposes how the ions follow a strain or a field, and directions in which it slides are pinned. That can leave one cell's modulus a fifth too high. The moduli are Voigt's averages, an upper bound. Neighbours are counted within 1.32 times the cation's usual distance to its three nearest anions, and their means are over the cations. The mean bond length averages each kind of bond's median. The formation energy is from the elements' crystals and molecules, whose runs had their own cutoff and k-meshes, with no correction. The electrons' responses are plain r²SCAN's. ε∞ is from our DFT code, by perturbation theory on a 3×3×3 mesh, with the cells as VASP had relaxed them. The ions' part of κ is VASP's, with Born charges from a finite field at one k-point. The spectrum is VASP's, of independent electrons on a 3×3×3 mesh, with the empty bands raised by HSE06's shift. Tauc's line is fitted where α is 30,000 to 200,000 per cm, and no gap is given where it ends well below the cells' lowest transitions. The index is at 633 nm, from our DFT code's ε∞, with that spectrum's dispersion.", "check_against_measurements": {"summary": "Against measurements on dense films and bulk glasses of oxides and oxynitrides, this method's mean error, and its root-mean-square error in a change, were: density 1% low and 5% (45 cases); Young's modulus 18% low and 21% (29 cases); index 1% high and 3% (34 cases); dielectric constant κ 3% low and 37% (76 cases); Tauc gap 13% low and 23% (31 cases, and 1 with no value). Over amorphous materials of all sorts, they were 1% high and 2% for 50 bond lengths, and 1% high and 13% for 53 coordination numbers. No formation energy or thermal conductivity was compared. Those cases had ε∞ from VASP's finite field at one k-point, so the index and κ with our DFT code's ε∞ haven't been compared with measurements.", "properties": {"density": {"bar": "met", "least_change_taken_as_resolved": "12%"}, "Young's modulus": {"bar": "missed, with an error in a change of 21% (23% among films), against a bar of 11% and 64% for predicting no change", "least_change_taken_as_resolved": "26%"}, "refractive index": {"bar": "missed, with an error in a change of 4.1% among films, against a bar of 3.5% and 19% for predicting no change", "least_change_taken_as_resolved": "7%"}, "dielectric constant κ": {"bar": "missed, with an error in a change of 37% (45% among films), against a bar of 15% and 90% for predicting no change", "least_change_taken_as_resolved": "57%"}, "mean bond length": {"bar": "missed, with an error in a change of 2.7% among films, against a bar of 2% and 22% for predicting no change", "least_change_taken_as_resolved": "4%"}, "mean coordination number": {"bar": "missed, with an error in a change of 13% (15% among films), against a bar of 10% and 69% for predicting no change", "least_change_taken_as_resolved": "17%"}}}, "atoms_in_the_cell": {"Ga": 4, "O": 55, "Sn": 11, "Zn": 27}, "density_g_per_cm3": 5.964, "youngs_modulus_gpa": 121.572, "mean_coordination": 4.881, "mean_bond_length_angstrom": 2.022, "formation_energy_ev_per_atom": -1.696, "static_dielectric_constant": 14.813, "refractive_index": 2.084, "bulk_modulus_gpa": 122.888, "shear_modulus_gpa": 45.528, "electronic_dielectric_constant": 4.135, "hse06_gap_between_levels_at_gamma_ev": 2.244, "failures": [], "structure_from_the_learned_potential": {"cubic_cell_side_angstrom": 10.574, "positions_angstrom": {"Ga": [[5.444, 6.318, 0.734], [1.618, 2.332, 4.602], [2.145, 9.569, 8.467], [7.347, 2.914, 3.438]], "O": [[1.686, 2.403, 6.463], [8.539, 1.448, 3.677], [0.681, 6.195, 8.962], [4.408, 10.49, 2.003], [1.491, 5.397, 6.047], [0.666, 1.038, 3.607], [4.8, 0.651, 6.904], [4.271, 8.184, 4.306], [9.811, 6.48, 3.447], [8.897, 5.721, 10.184], [4.587, 7.762, 1.695], [6.948, 9.489, 1.515], [4.465, 2.119, 10.074], [4.999, 5.366, 5.675], [3.044, 2.473, 1.958], [9.485, 9.293, 3.622], [2.352, 3.569, 9.328], [6.022, 2.245, 2.235], [8.616, 3.62, 2.163], [3.185, 8.456, 9.56], [4.818, 3.337, 7.578], [6.728, 5.718, 1.854], [7.577, 4.391, 4.577], [9.78, 8.601, 0.831], [0.547, 3.533, 3.652], [7.259, 2.294, 7.151], [0.147, 0.071, 6.408], [5.986, 7.426, 9.841], [2.556, 9.078, 6.73], [10.051, 7.996, 6.288], [7.542, 5.105, 7.38], [3.367, 3.043, 4.604], [3.162, 0.461, 4.492], [5.773, 10.384, 4.383], [3.754, 5.365, 0.619], [6.98, 7.627, 4.089], [3.5, 5.937, 8.62], [6.66, 0.434, 9.785], [2.082, 0.793, 8.859], [5.946, 2.401, 4.822], [9.407, 0.781, 1.139], [10.435, 3.512, 8.205], [8.314, 8.314, 8.817], [8.115, 9.994, 6.131], [1.865, 7.738, 1.283], [1.561, 8.68, 3.686], [0.459, 8.927, 8.86], [6.06, 4.823, 9.977], [1.854, 0.034, 0.894], [8.539, 3.202, 9.998], [1.044, 5.245, 0.797], [0.589, 2.644, 0.604], [2.426, 5.614, 3.444], [5.351, 8.351, 6.852], [9.641, 0.58, 8.881]], "Sn": [[2.26, 6.496, 10.237], [10.09, 2.283, 2.36], [4.49, 1.683, 3.433], [4.251, 9.671, 5.745], [10.38, 4.282, 10.102], [9.408, 9.545, 7.651], [0.075, 7.993, 2.473], [6.349, 3.977, 6.185], [2.451, 1.85, 0.036], [5.69, 8.935, 2.946], [4.301, 4.167, 9.381]], "Zn": [[7.591, 4.426, 0.669], [8.481, 3.503, 8.043], [2.43, 4.341, 1.978], [3.268, 5.008, 5.07], [7.878, 5.901, 3.355], [7.322, 6.212, 8.925], [0.493, 1.535, 7.817], [0.565, 5.355, 4.234], [3.61, 2.142, 6.553], [5.752, 1.523, 8.41], [2.074, 10.462, 2.88], [7.018, 9.069, 10.122], [8.501, 8.322, 5.034], [3.336, 9.197, 0.807], [0.067, 10.216, 10.553], [9.79, 7.415, 9.866], [0.57, 6.7, 7.121], [4.617, 7.548, 8.397], [9.601, 0.395, 4.875], [3.044, 7.339, 2.993], [5.631, 1.019, 0.767], [8.357, 1.329, 10.128], [6.781, 0.821, 5.84], [1.032, 9.118, 5.496], [5.669, 7.083, 5.433], [1.608, 4.128, 7.524], [8.421, 10.285, 2.363]]}}, "structure_relaxed_by_dft": {"cubic_cell_side_angstrom": 10.56, "positions_angstrom": {"Ga": [[5.426, 6.297, 0.735], [1.617, 2.328, 4.6], [2.14, 9.537, 8.455], [7.336, 2.919, 3.437]], "O": [[1.684, 2.418, 6.461], [8.53, 1.452, 3.675], [0.677, 6.139, 8.957], [4.384, 10.485, 2.016], [1.49, 5.415, 6.052], [0.665, 1.034, 3.596], [4.79, 0.657, 6.898], [4.27, 8.174, 4.315], [9.795, 6.479, 3.449], [8.87, 5.72, 10.178], [4.571, 7.755, 1.693], [6.911, 9.509, 1.499], [4.461, 2.105, 10.078], [4.998, 5.371, 5.682], [3.031, 2.473, 1.966], [9.494, 9.289, 3.598], [2.347, 3.551, 9.329], [6.019, 2.25, 2.218], [8.614, 3.642, 2.167], [3.183, 8.424, 9.552], [4.816, 3.335, 7.57], [6.675, 5.67, 1.888], [7.585, 4.391, 4.587], [9.745, 8.599, 0.829], [0.558, 3.541, 3.634], [7.259, 2.296, 7.134], [0.158, 0.072, 6.402], [5.965, 7.415, 9.831], [2.562, 9.053, 6.712], [10.037, 7.982, 6.266], [7.532, 5.113, 7.364], [3.368, 3.058, 4.595], [3.158, 0.475, 4.497], [5.77, 10.381, 4.373], [3.733, 5.345, 0.626], [6.978, 7.626, 4.056], [3.49, 5.912, 8.612], [6.655, 0.428, 9.752], [2.077, 0.778, 8.859], [5.927, 2.412, 4.81], [9.396, 0.793, 1.135], [10.428, 3.488, 8.21], [8.299, 8.297, 8.796], [8.11, 9.977, 6.105], [1.847, 7.734, 1.267], [1.568, 8.665, 3.674], [0.455, 8.861, 8.821], [6.05, 4.809, 9.962], [1.842, 0.027, 0.894], [8.523, 3.196, 9.985], [1.023, 5.246, 0.816], [0.597, 2.648, 0.609], [2.413, 5.624, 3.447], [5.364, 8.35, 6.849], [9.648, 0.55, 8.881]], "Sn": [[2.253, 6.478, 10.228], [10.081, 2.29, 2.355], [4.477, 1.701, 3.418], [4.258, 9.664, 5.742], [10.353, 4.28, 10.099], [9.394, 9.526, 7.626], [0.081, 7.978, 2.458], [6.34, 3.976, 6.177], [2.448, 1.843, 0.046], [5.679, 8.926, 2.945], [4.293, 4.145, 9.375]], "Zn": [[7.557, 4.403, 0.672], [8.479, 3.51, 8.026], [2.392, 4.335, 2.001], [3.265, 5.025, 5.074], [7.883, 5.881, 3.338], [7.311, 6.218, 8.912], [0.501, 1.538, 7.816], [0.56, 5.354, 4.254], [3.61, 2.153, 6.534], [5.74, 1.521, 8.396], [2.084, 10.445, 2.877], [6.999, 9.052, 10.095], [8.509, 8.298, 4.997], [3.331, 9.18, 0.803], [0.066, 10.201, 10.536], [9.775, 7.408, 9.851], [0.558, 6.704, 7.136], [4.605, 7.519, 8.366], [9.603, 0.396, 4.86], [3.046, 7.337, 2.995], [5.655, 0.99, 0.771], [8.354, 1.324, 10.099], [6.799, 0.829, 5.811], [1.042, 9.104, 5.478], [5.686, 7.079, 5.425], [1.6, 4.14, 7.523], [8.413, 10.262, 2.34]]}}, "run_times": ["r²SCAN response to a field in our DFT code, 4 runs (97 atoms): 25 to 32 s each on one H100."]}